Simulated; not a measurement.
{"formula": "La5Si2P2", "space_group": "Cmce", "property": "relaxed structure and formation energy", "method": {"name": "r²SCAN+rVV10", "program": "dft"}, "notes": ["A learned potential took the relaxation's first steps, and DFT finished it. No distortion of lower symmetry was looked for, except any that an order of spins or orbitals brings, so the crystal may be unstable against one.", "The hull is built from a list of measured and predicted phases of these elements, in the same method. Most of those were relaxed by a learned potential and then loosely by DFT, which in a few left the potential's cell as it was.", "The states at the Fermi level are averaged over about 0.1 eV.", "A label such as La1 counts that element's sites, in the structure's order.", "The formation energy is relative to double hcp La, diamond Si and black P (measured enthalpies usually start from red P or else from white P, which lies higher).", "Our list of phases has no other structure of this formula, so none was compared."], "caution": "Some of these results are doubtful; see the notes after them.", "structure": {"cell": {"a": 15.098, "b": 7.925, "c": 8.039}, "sites": [["La", "4a", 0, 0, 0], ["La", "16g", 0.1428, 0.1762, 0.3305], ["Si", "8f", 0, 0.1107, 0.6109], ["P", "8d", 0.2, 0, 0]], "relaxed_in": "r²SCAN+rVV10", "before_relaxation": {"source": "a calculated one from the Alexandria database", "space_group": "Cmce", "cell": {"a": 15.14, "b": 7.924, "c": 8.041}, "sites": [["La", "4a", 0, 0, 0], ["La", "16g", 0.1431, 0.1759, 0.3309], ["Si", "8f", 0, 0.1109, 0.6111], ["P", "8d", 0.1993, 0, 0]]}}, "values": {"formation_energy_eV_per_atom": -1.196, "energy_above_hull_meV_per_atom": 14, "cohesive_energy_eV_per_atom": 5.4, "band_gap_eV": 0.0, "states_at_fermi_level_per_eV_per_atom": 0.84, "unenhanced_sommerfeld_coefficient_mJ_per_K2_per_mol_of_atoms": 1.98, "density_g_per_cm3": 5.61, "volume_Å3_per_atom": 26.72, "magnetic_order": "ferromagnetic", "kind_of_order_is_decided_in_this_method": false, "net_moment_μB_per_formula_unit": 0.66, "dimensions_of_bonding": 3, "is_polar": false, "nearest_neighbours_Å": {"Si–Si": 2.5, "La–P": 3.02}, "neighbours": {"La1": "2 P at 3.02 Å, 4 Si (2 at 3.21 and 2 at 3.25 Å) and 8 La (4 at 3.62 and 4 at 3.70 Å)", "La2": "3 P (1 at 3.03, 1 at 3.07 and 1 at 3.12 Å), 3 Si (1 at 3.16, 1 at 3.17 and 1 at 3.26 Å) and 4 La at 3.49 to 3.90 Å", "Si": "1 Si at 2.50 Å and 8 La at 3.16 to 3.26 Å", "P": "7 La at 3.02 to 3.12 Å"}, "lowest_mixture_of_other_formulas": [{"formula": "LaP", "space_group": "Fm-3m", "share_of_atoms": 0.444, "formation_energy_eV_per_atom": -1.819, "structure_is_from": "the Materials Project"}, {"formula": "La5Si3", "space_group": "I4/mcm", "share_of_atoms": 0.296, "formation_energy_eV_per_atom": -0.685, "structure_is_from": "the Materials Project"}, {"formula": "La4Si3", "space_group": "I-43d", "share_of_atoms": 0.259, "formation_energy_eV_per_atom": -0.764, "structure_is_by_analogy": true}], "energy_above_that_mixture_meV_per_atom": 14}, "notes_on_the_results": {"notes": ["Through its 2 P, La1 shares corners with 12 La (La–P–La 73 to 141°). Through its 3 P, La2 shares edges with 2 La, and corners with 14 La (La–P–La 73 to 148°). That count leaves out Si.", "The relaxed crystal is itself among the listed phases, one from Alexandria.", "The magnetic order is undecided, since the lowest states are too close to rank with confidence. DFT often gives a metal weak moments that the real one lacks, so this one's may not be real."], "on_the_method": {"known_error": "On compounds with a large volume per atom in our tests, it missed measured formation enthalpies by 0.06 eV per atom and volumes by 1.7% on average. Its competing phases and elements may have used any of our builds. Put on one zero, their energies agreed within 0.13 meV per atom in nine of ten, but about one magnetic run in fifty ended in another state."}}, "run_times": {"relaxation_and_ground_state": ["The learned potential PET-MAD, first guess at the structure, which DFT may not use (18 atoms): 10 s on 4 vCPUs (AMD EPYC).", "r²SCAN+rVV10 single point (18 atoms, 3×3×3 k-mesh, spin-polarised): 33 s on 4 vCPUs (AMD EPYC).", "r²SCAN+rVV10 single point, 10 runs (18 atoms): from 10 s (90 k-points, light settings) to 73 s (90 k-points, spin-polarised, light settings) on 16 vCPUs (AMD EPYC), summing to 6.5 min.", "r²SCAN+rVV10 relaxation (18 atoms, 90 k-points, spin-polarised, 7 steps): 2.0 min on 16 vCPUs (AMD EPYC).", "r²SCAN+rVV10 single point with band energies (18 atoms, 200 k-points, bands at 98 k-points, spin-polarised): 72 s on 16 vCPUs (AMD EPYC).", "Together these used 2.6 vCPU-hours."]}}